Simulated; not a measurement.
{"formula": "C12H10Br4Hg2N4", "space_group": "P-1", "property": "electric field gradients and quadrupole couplings", "method": {"name": "r²SCAN+rVV10", "program": "dft", "known_error": "These runs use's own PAW data, which differ from the ground state's."}, "notes": ["The gradients are for atoms at rest. Vzz is the tensor's principal value of largest size. A coupling is the size of eQVzz/h, for the isotope's tabulated quadrupole moment Q (Stone, IAEA, INDC(NDS)-0833, 2021). A site's number counts its element's sites in the structure's order.", "Spin–orbit coupling is left out, which can move the gradients at and beside Hg. In our tests it moved some heavy elements' by next to nothing, and Bi's in Bi₂Se₃ by over half.", "We haven't compared a gradient at Hg with measurement, so the known error doesn't cover it.", "Our tests had no ²H, and no ¹⁴N in a molecule. Where water or a CH₃, NH₃ or NH₄ group turns, a measured coupling is an average, and can be far smaller.", "The remaining notes are on the crystal's structure and ground state.", "The gap in r²SCAN+rVV10 is typically 20 to 30% too narrow, by our tests."], "caution": "Some of these results are doubtful; see the notes after them.", "structure": {"cell": {"a": 4.033, "b": 9.188, "c": 11.744, "alpha": 87.91, "beta": 88.44, "gamma": 87.64}, "sites": [["Hg", "2i", 0.1071, 0.1309, 0.217], ["C", "2i", -0.0017, 0.8317, 0.3554], ["C", "2i", 0.026, 0.6842, 0.3873], ["C", "2i", 0.1976, 0.589, 0.3161], ["C", "2i", 0.3023, 0.7929, 0.1884], ["C", "2i", 0.3391, 0.6445, 0.2153], ["C", "2i", 0.453, 0.8484, 0.0828], ["N", "2i", 0.1302, 0.8843, 0.2581], ["N", "2i", 0.423, 0.9838, 0.0518], ["H", "2i", 0.0894, 0.3515, 0.5327], ["H", "2i", 0.1357, 0.0908, 0.5911], ["H", "2i", 0.2238, 0.4732, 0.337], ["H", "2i", 0.4055, 0.2294, 0.9691], ["H", "2i", 0.4757, 0.5738, 0.1571], ["Br", "2i", 0.0672, 0.6488, 0.904], ["Br", "2i", 0.4505, 0.8206, 0.6199]], "relaxed_in": "r²SCAN+rVV10", "starting_structure": "a measured one from the Crystallography Open Database"}, "values": {"sites": {"Hg": {"Vzz_1e21_V_per_m2": -30.5, "asymmetry": 0.59, "Vzz_axis": "towards a neighbouring Br", "isotope": "201Hg", "quadrupole_coupling_size_MHz": 285, "highest_NQR_line_MHz": 151}, "C1": {"Vzz_1e21_V_per_m2": 3.7, "asymmetry": 0.77}, "C2": {"Vzz_1e21_V_per_m2": 3.58, "asymmetry": 0.11}, "C3": {"Vzz_1e21_V_per_m2": 4.33, "asymmetry": 0.03}, "C4": {"Vzz_1e21_V_per_m2": -2.4, "asymmetry": 0.99}, "C5": {"Vzz_1e21_V_per_m2": 3.85, "asymmetry": 0.16}, "C6": {"Vzz_1e21_V_per_m2": 4.29, "asymmetry": 0.22}, "N1": {"Vzz_1e21_V_per_m2": -5.32, "asymmetry": 0.1, "isotope": "14N", "quadrupole_coupling_size_MHz": 2.63, "highest_NQR_line_MHz": 2.04}, "N2": {"Vzz_1e21_V_per_m2": -9.08, "asymmetry": 0.28, "isotope": "14N", "quadrupole_coupling_size_MHz": 4.49, "highest_NQR_line_MHz": 3.68}, "H1": {"Vzz_1e21_V_per_m2": 2.75, "asymmetry": 0.06, "isotope": "2H", "quadrupole_coupling_size_MHz": 0.19, "highest_NQR_line_MHz": 0.145}, "H2": {"Vzz_1e21_V_per_m2": 2.56, "asymmetry": 0.07, "isotope": "2H", "quadrupole_coupling_size_MHz": 0.177, "highest_NQR_line_MHz": 0.136}, "H3": {"Vzz_1e21_V_per_m2": 2.66, "asymmetry": 0.05, "isotope": "2H", "quadrupole_coupling_size_MHz": 0.184, "highest_NQR_line_MHz": 0.14}, "H4": {"Vzz_1e21_V_per_m2": 2.46, "asymmetry": 0.08, "isotope": "2H", "quadrupole_coupling_size_MHz": 0.17, "highest_NQR_line_MHz": 0.131}, "H5": {"Vzz_1e21_V_per_m2": 2.64, "asymmetry": 0.07, "isotope": "2H", "quadrupole_coupling_size_MHz": 0.183, "highest_NQR_line_MHz": 0.14}, "Br1": {"Vzz_1e21_V_per_m2": 43.1, "asymmetry": 0.06, "isotope": "79Br", "quadrupole_coupling_size_MHz": 322, "highest_NQR_line_MHz": 161}, "Br2": {"Vzz_1e21_V_per_m2": -19.2, "asymmetry": 0.89, "isotope": "79Br", "quadrupole_coupling_size_MHz": 143, "highest_NQR_line_MHz": 80.5}}}, "ground_state": {"method": "r²SCAN+rVV10", "program": "dft", "energy_above_hull_meV_per_atom": 279, "magnetic_order": "none"}, "notes_on_the_results": {"notes": ["Where the asymmetry is near 1, Vzz's sign and axis say little."]}, "run_times": {"this_property": ["r²SCAN+rVV10 single point with electric field gradients (32 atoms, 96 k-points): 88 s on 4 vCPUs (Intel Xeon)."]}}